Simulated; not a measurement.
{"formula": "CuSe2", "space_group": "Pnnm", "property": "electric field gradients and quadrupole couplings", "method": {"name": "r²SCAN", "program": "dft", "known_error": "In our tests on 74 crystals, 83 quadrupole couplings of various elements lay typically 10% from the measured ones, and within 25% four times in five, though small ones can be far off."}, "notes": ["The gradients are for atoms at rest. Vzz is the tensor's principal value of largest size. A coupling is the size of eQVzz/h, for the isotope's tabulated quadrupole moment Q (Stone, IAEA, INDC(NDS)-0833, 2021)."], "caution": "Some of these results are doubtful; see the notes after them.", "values": {"sites": {"Cu": {"Vzz_1e21_V_per_m2": -1.21, "asymmetry": 0.05, "Vzz_axis": "at 72° to its shortest bond (to Se)", "isotope": "63Cu", "quadrupole_coupling_size_MHz": 6.43, "highest_NQR_line_MHz": 3.22}, "Se": {"Vzz_1e21_V_per_m2": 38.5, "asymmetry": 0.18}}}, "structure": {"cell": {"a": 5.034, "b": 6.17, "c": 3.778}, "sites": [["Cu", "2a", 0, 0, 0], ["Se", "4g", 0.1851, 0.3854, 0]], "relaxed_in": "r²SCAN", "starting_structure": "a measured one from the Crystallography Open Database"}, "ground_state": {"method": "r²SCAN", "program": "dft", "energy_above_hull_meV_per_atom": 0, "magnetic_order": "none"}, "notes_on_the_results": {"notes": ["At Cu, a coarser mesh of k-points changes the gradient by 6%.", "By Löwdin's projections, Cu's d orbitals hold 9.67 electrons, and dxy + dx²−y² − (dxz + dyz)/2 − dz² is −0.02, with z along the axis of Vzz. These counts move charge from anions to cations, so they compare only between sites with like neighbours, and to about 0.03 electron. A positive imbalance makes Vzz more positive, but uneven p orbitals, which aren't counted, often outweigh it.", "At Se, a coarser mesh of k-points may change the gradient by up to a quarter, or by 0.04 × 10²¹ V/m² where it is small."]}, "run_times": {"this_property": ["r²SCAN single point with electric field gradients (6 atoms, 3,168 k-points): 9 s on 16 vCPUs (AMD EPYC).", "r²SCAN single point with electric field gradients (6 atoms, 1,512 k-points): 17 s on 4 vCPUs (AMD EPYC).", "r²SCAN single point (6 atoms, 756 k-points): 14 s on 4 vCPUs (AMD EPYC).", "Together these used 4.5 vCPU-minutes."]}}